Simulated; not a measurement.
{"property": "capture of carriers at a defect's level", "host": "polar orthorhombic HfO₂", "formula": "HfO2", "space_group": "Pca2_1", "defect": "Si on a site of Hf", "symbol": "Si_Hf", "level": "(+1/0)", "series": ["Capture at the levels of Si_Hf in polar orthorhombic HfO₂", "Capture at the (+1/0) level of Si_Hf in polar orthorhombic HfO₂, alone and with a neighbouring defect", "Capture at the (+1/0) level of defects on a site of Hf in polar orthorhombic HfO₂", "Capture at the (+1/0) level of Si on a cation's site, in several hosts"], "method": "Every value is calculated by DFT, and not measured, in our plane-wave PAW DFT code. Each is under its method's name: the screened hybrid HSE06; DD-r²SCAN, which is r²SCAN with a share of 1/ε∞ = 0.212 of unscreened exact exchange; the middle-range hybrid HISS; or plain r²SCAN, whose gap is too narrow. The cell has 144 sites, on r²SCAN's lattice, with one mean-value k-point and smooth cutoffs centred on 510 eV (HSE06 and HISS) and 540 eV (DD-r²SCAN and r²SCAN). Each charge's start came from a search of many sites, shapes and spins in r²SCAN and HSE06, on an earlier build. HSE06 relaxed those starts. To find two states that a downhill path joins, one charge's structure is then given the other charge and relaxed. Each method relaxed both states at those spins, and followed each along the line through the minima, with closed shells kept unpolarised. Lower electronic states were searched for at both minima's structures, and not at the other points. The points take a looser SCF tolerance than the default, which moved a test's energy by under 0.2 meV. Where the carrier leaves its orbital on the defect, the difference of the two curves is extended as a straight line. Levels have Kumagai and Oba's correction (Phys. Rev. B 89, 195205), and count from that method's own band edges. The ions beyond the cell are added, as a second vibration that a point charge displaces, to the relaxation energies, Huang–Rhys factors, light, barriers and cross-sections. Cross-sections follow Alkauskas, Yan and Van de Walle (Phys. Rev. B 90, 075202), on each method's anharmonic curves. All take HSE06's electron–phonon coupling with the bands within 26 meV of the edge, uncorrected for the cell's charge, and a point charge's Sommerfeld factor at HSE06's harmonic mean mass. That analysis is by our own code. There is no spin–orbit coupling, dispersion term, vibrational entropy or narrowing of the gap by vibrations.", "lab_check": {"result": "This kind missed most of the marks that were set before it was compared with measurements. Only its levels passed. The figures are HSE06's, mostly for Si, Ge and GaN, and no gate oxide or silicon nitride was checked.", "levels": "Passed in HSE06 and DD-r²SCAN, and missed in the other two. 55 of 57 were found, and missed by 0.13 eV on average (10% of the gap), and by up to 0.67. DD-r²SCAN's missed by 0.13, HISS's by 0.18 and r²SCAN's by 0.28. Differences within a host missed by 0.14 eV, which is 90% of their mean size, though those over 0.2 eV had the right sign in 93% of pairs. The only three in oxides (Ga₂O₃ and ZnO) were all about 0.4 eV too shallow (34 to 71% of their depth). HSE06's gaps of GaN and AlN are 8% too narrow, and the other hybrids' 5 to 16% too wide. Oxides' gaps may be further off.", "relaxation_energies": "Missed. 20 were too large by 0.17 eV on average (53% of the measured mean), as an offset and not a factor, and the other hybrids' were larger still. In GaN about 0.07 eV of that comes from how the measured ones are defined. Changes within a host were good to 28%, and those over 0.1 eV had the right sign in 96% of pairs. Ten phonon energies were 37% too low, largely as they leave out the ions beyond the cell.", "light": "Missed. All 16 energies were too low, by 0.45 eV on average (17%; DD-r²SCAN's missed by 12% and HISS's by 11%) and by up to 1.3 in ZnO, though changes over 0.2 eV within a host all had the right sign. Ten widths in GaN were within 11% on average, but their order was unreliable.", "cross_sections": "Missed badly. 30 of 44 got a value. The 16 that release under three times their relaxation energy were off by a median factor of 10, and by up to 10⁵. The other 14 were off by a median factor of about 6,000, and by up to 10¹⁰ or more, nearly all too low, as were all 7 at attractive centres.", "barriers": "Missed. The cross-sections' own had a value for only 11, which missed by 0.02 eV on average, or as much as their size. Of the 16 classical barriers on the curves, 8 were under 0.1 eV, and the rest were 0.12 to 2.3 eV. So a high barrier or a small cross-section here doesn't show that the real capture is slow."}, "known_error": "A random sample, of 69 levels of 25 defects, was repeated in HSE06 in a cell about twice as large, at one k-point. In gaps over 2 eV the levels moved by 0.3% of the gap on average, the relaxation energies by 1.5% of their mean and the barriers by 5% of theirs. In narrower gaps those were 1.3%, 7% and 27%, the last mostly in a few cases. Cross-sections typically moved under twofold, but at worst by over 10⁵ (in Ge). By the later, fuller set of those repeats, about one in nine distances between the minima, and one in seven Huang–Rhys factors, moved by 10% or more. Searching 26 crossings in all coordinates changed their barriers by about 20% of their mean, and lowered 5 by over 0.1 eV. In a small cell, VASP's HSE06 repeated 172 sums of the two relaxation energies to 0.3% of their mean in the wider gaps, and to 0.5% in the narrower. In one more it ended in another electronic state, and was 55% higher. A barrier that rests on an extended curve is rough. Searching 61 defects again, with three times the random moves, found a lower state at 7 of their 183 stable charges (4%).", "definitions": "Q is the mass-weighted distance along the straight line from the higher charge's minimum (x = 0) to the lower's (x = 1). A charge's relaxation energy is its energy at the other's structure above its own minimum. Its phonon energy is from the cell's curvature along Q about that minimum, and its Huang–Rhys factor counts the phonons in its relaxation. A barrier on the curves is the least classical energy at which the two states meet, with the carrier at its band's edge. Tunnelling or a crossing off the line can make a real activation energy far lower, and a repulsive centre's field adds to it. Marcus's is (released − λ)²/4λ, for the mean relaxation energy λ, where the two are within twofold. A capture is inverted if it releases more than the final charge's relaxation energy. Light's energies are vertical ones, between the level and that band's edge. They're given where they lie in the gap and both charges keep the carrier on the defect, and don't show that it glows. A width is at half height, for a Gaussian. It takes one vibration along the line for all those in the cell, and so is narrower than they would give wherever soft and stiff ones both take part. A cross-section is for direct capture by many phonons alone, into one final structure, and is the coefficient over √(3kT/m), with the density-of-states mass. It leaves out capture through excited or hydrogen-like states, other vibrations, Auger capture and light, so a real one can be far larger. The carrier is taken to be in its band, though many oxides trap holes by themselves. A host's atom between the sites, with an empty site beside it, has sometimes just swung aside by about 1 Å, with its bonds whole. A small v is a vacancy.", "notes_with_values_in_HSE06_unless_they_name_another_method": ["Some of these results are doubtful; see the notes after them."], "band_gap_eV": {"HSE06": 6.09, "DD-r²SCAN": 6.88, "HISS": 6.97, "r²SCAN": 4.94}, "level_above_valence_band_eV": {"HSE06": 0.98, "DD-r²SCAN": 1.41, "HISS": 1.49, "r²SCAN": 0.28}, "distance_between_the_minima_u½Å": {"HSE06": 4.3, "DD-r²SCAN": 4.44, "HISS": 4.51, "r²SCAN": 3.84}, "longest_move_of_an_atom_Å": {"HSE06": 0.32, "DD-r²SCAN": 0.37, "HISS": 0.38, "r²SCAN": 0.29}, "part_of_each_relaxation_energy_from_ions_beyond_the_cell_eV": 0.29, "states": [{"charge": 1, "net_spin_μB": 1, "structure_in_HSE06": "One Si lies 0.42 Å from a 7-fold site of Hf, with 6 O at 1.78 to 1.87 Å.", "relaxation_is_a_rough_one_from_an_extended_curve_in": "HSE06, DD-r²SCAN and r²SCAN", "relaxation_energy_eV": {"HSE06": 1.5, "DD-r²SCAN": 1.68, "HISS": 1.82, "r²SCAN": 1.18}, "phonon_energy_meV": {"HSE06": 28, "DD-r²SCAN": 30, "HISS": 32, "r²SCAN": 26}, "Huang_Rhys_factor": {"HSE06": 47.0, "DD-r²SCAN": 49.0, "HISS": 52.0, "r²SCAN": 37.0}}, {"charge": 0, "net_spin_μB": 0, "structure_in_HSE06": "One Si lies on a 7-fold site of Hf, with 6 O at 1.74 to 2.20 Å.", "relaxation_energy_eV": {"HSE06": 1.78, "DD-r²SCAN": 1.8, "HISS": 1.86, "r²SCAN": 1.55}, "phonon_energy_meV": {"HSE06": 28, "DD-r²SCAN": 28, "HISS": 28, "r²SCAN": 28}, "Huang_Rhys_factor": {"HSE06": 56.0, "DD-r²SCAN": 57.0, "HISS": 59.0, "r²SCAN": 48.0}}], "electron_capture": {"reaction": "Si_Hf(+1) + e⁻ → Si_Hf(0)", "centre": "attractive", "energy_released_eV": {"HSE06": 5.11, "DD-r²SCAN": 5.46, "HISS": 5.48, "r²SCAN": 4.65}, "barrier_on_the_curves_eV": {"DD-r²SCAN": "over 2.5", "HISS": "over 2.5"}, "Marcus's_barrier_eV": {"HSE06": 1.84, "DD-r²SCAN": 1.98, "HISS": 1.8, "r²SCAN": 1.99}, "emitted_light_eV": {"HSE06": 3.33, "DD-r²SCAN": 3.66, "HISS": 3.62, "r²SCAN": 3.11}, "its_width_at_0_K_eV": {"HSE06": 0.58, "DD-r²SCAN": 0.56, "HISS": 0.56, "r²SCAN": 0.56}, "doubts_on_the_cross_section": "An attractive centre often captures much faster through its hydrogen-like states.", "direct_multiphonon_cross_section_at_300_K_cm²": {"HSE06": "under 1e-24", "DD-r²SCAN": "under 1e-24", "HISS": "under 1e-24", "r²SCAN": "under 1e-24"}, "in_HSE06": {"coupling_eV_per_u½Å": 0.0063, "coupling_taken_at": "Si_Hf(+1)", "Sommerfeld_factor_at_300_K": 10.0}}, "hole_capture": {"reaction": "Si_Hf(0) + h⁺ → Si_Hf(+1)", "centre": "neutral", "energy_released_eV": {"HSE06": 0.98, "DD-r²SCAN": 1.41, "HISS": 1.49, "r²SCAN": 0.28}, "barrier_rests_on_an_extended_curve_in": "HSE06, DD-r²SCAN, HISS and r²SCAN", "barrier_on_the_curves_eV": {"HSE06": 0.06, "DD-r²SCAN": 0.01, "HISS": 0.03}, "Marcus's_barrier_eV": {"HSE06": 0.07, "DD-r²SCAN": 0.02, "HISS": 0.02, "r²SCAN": 0.21}, "absorbed_light_that_frees_the_carrier_eV": {"HSE06": 2.76, "DD-r²SCAN": 3.21, "HISS": 3.35, "r²SCAN": 1.83}, "doubts_on_the_cross_section": "A value over 1.2e-14 cm² passes what s-wave scattering allows at 300 K, so it only shows that the capture is very fast.", "direct_multiphonon_cross_section_at_300_K_cm²": {"HSE06": 4.9e-15, "DD-r²SCAN": 2.4e-14, "HISS": 1.5e-14, "r²SCAN": 1.9e-17}, "its_range_among_the_hybrids_in_decades": 0.7, "in_HSE06": {"coupling_eV_per_u½Å": 0.025, "coupling_taken_at": "Si_Hf(+1)", "Sommerfeld_factor_at_300_K": 1.0, "coefficient_at_300_K_cm³_per_s": 3.1e-08, "cross_section_cm²": {"150 K": 3.6e-15, "450 K": 5.6e-15}, "its_activation_energy_near_300_K_eV": 0.01}}, "agreement_between_methods": {"the_level_lies": {"in the gap's lower half": "HSE06, DD-r²SCAN, HISS and r²SCAN"}, "the_lower_barrier_on_the_curves_is": {"the hole's": "HSE06, DD-r²SCAN, HISS and r²SCAN"}, "the_electron's_capture_is": {"inverted": "HSE06, DD-r²SCAN, HISS and r²SCAN"}, "the_hole's_capture_is": {"not inverted": "HSE06, DD-r²SCAN, HISS and r²SCAN"}, "range_of_λ_among_the_hybrids_as_percent_of_its_mean": 12}, "atoms_in_HSE06": {"orbital_that_takes_the_carrier": "By Löwdin's projections at x = 0.5 and one k-point, which can make like atoms differ, it has 60% on O1 (mostly p) and 21% on O6 (mostly p), and 2% on the half of the atoms that is furthest from the defect.", "bonds_and_near_distances_that_change_most_Å_from_+1_to_0": ["Hf4–O1 2.714 → 2.262", "O4–Si1 1.818 → 2.205", "O1–O6 2.22 → 2.52", "Hf2–O5 2.447 → 2.698", "Hf3–O1 2.482 → 2.281", "Hf1–O4 2.319 → 2.203", "Hf4–O8 2.246 → 2.339"], "columns": "atom | place at x = 0, in Å from the defect's middle | move to x = 1, in Å | moments at x = 0 and 1, in μB | Bader charges likewise", "nearest_atoms": ["Si1 | 0.00 0.00 0.00 | 0.14 -0.25 -0.16 | 0.01 0.00 | 3.29 3.27", "O1 | 0.88 -1.24 -0.91 | 0.22 -0.23 0.00 | 0.68 0.00 | -1.03 -1.54", "O2 | 1.39 0.88 0.71 | 0.04 -0.09 -0.03 | 0.00 0.00 | -1.50 -1.49", "O3 | -0.22 -1.01 1.48 | 0.01 -0.03 -0.09 | 0.00 0.00 | -1.49 -1.51", "O4 | -1.02 1.17 0.95 | -0.01 0.08 0.02 | 0.00 0.00 | -1.48 -1.40", "O5 | -0.52 1.11 -1.39 | 0.15 -0.17 -0.03 | 0.00 0.00 | -1.49 -1.50", "O6 | -1.33 -1.03 -0.81 | -0.06 -0.02 -0.03 | 0.23 0.00 | -1.33 -1.47", "Hf1 | 0.61 2.24 2.19 | -0.02 -0.06 -0.07 | 0.00 0.00 | 2.79 2.79", "Hf2 | -2.33 2.31 -0.25 | -0.02 0.01 0.05 | 0.00 0.00 | 2.77 2.77", "O7 | 3.71 -1.07 -1.01 | 0.11 0.01 -0.01 | 0.03 0.00 | -1.37 -1.38", "Hf3 | 0.60 -2.75 -2.86 | 0.03 0.04 0.09 | 0.00 0.00 | 2.78 2.79", "Hf4 | 3.01 -2.76 -0.19 | -0.11 0.10 -0.05 | 0.01 0.00 | 2.77 2.78", "O8 | 4.53 -3.74 -1.53 | -0.01 0.01 -0.03 | 0.00 0.00 | -1.40 -1.40"]}, "curves_in_HSE06": {"columns": "x | Q in u½Å | the cell's energy in eV above its own minimum, of Si_Hf(+1) | of Si_Hf(0). Brackets mark a point that the curve leaves out, as one charge's electrons are changing their state there or before it, and a dash one that wasn't obtained.", "points": ["-0.98 | -4.21 | 2.660 | 6.987", "-0.77 | -3.30 | 1.449 | 5.202", "-0.54 | -2.34 | 0.642 | 3.749", "-0.31 | -1.34 | 0.187 | 2.605", "0.00 | 0.00 | 0.000 | 1.488", "0.25 | 1.07 | 0.095 | 0.845", "0.50 | 2.15 | 0.345 | 0.387", "0.75 | 3.22 | 0.708 | 0.102", "1.00 | 4.30 | (1.031) | 0.000", "1.30 | 5.58 | (1.189) | 0.170", "1.55 | 6.66 | (1.639) | 0.637", "1.78 | 7.67 | (2.427) | 1.444", "2.01 | 8.63 | (3.615) | 2.653"]}, "host_crystal": {"primitive_cell_Å": ["0.0000 5.0301 0.0000", "0.0000 0.0000 5.0588", "5.2461 0.0000 0.0000"], "supercell_matrix": [[-2, 1, -1], [1, -2, -1], [-1, -2, 1]], "nearest_image_Å": 12.4, "means_over_directions_in_r²SCAN": {"optical_permittivity": 4.71, "static_permittivity": 21.6, "mean_longitudinal_optical_phonon_meV": 81}, "masses_of_one_band_and_valley_in_HSE06": {"electron": {"density_of_states": 1.9, "harmonic_mean": 1.8}, "hole": {"density_of_states": 3.5, "harmonic_mean": 1.9}}}, "notes_on_the_results": {"notes_with_values_in_HSE06_unless_they_name_another_method": ["In HISS the carrier changes its orbital on the defect between the minima. The curves keep to one orbital, so barriers beyond that change are less sure."]}, "run_times": ["HSE06 relaxation and search for lower electronic states in our DFT code, 3 runs (144 atoms): 30 to 39 s each on one H100.", "HSE06 in our DFT code: both charges' relaxations, the points of both curves, and the searches for lower electronic states (144 atoms): 291 s on one H100.", "HSE06 relaxation of the perfect supercell, and band edges in the primitive cell, in our DFT code (144 atoms): 20 s on one H200.", "HSE06 electron–phonon couplings with the band edges in our DFT code (144 atoms): 134 s on one H100.", "DD-r²SCAN in our DFT code: both charges' relaxations, the points of both curves, and the searches for lower electronic states (144 atoms): 340 s on one H100.", "DD-r²SCAN relaxation of the perfect supercell, and band edges in the primitive cell, in our DFT code (144 atoms): 23 s on one H200.", "HISS in our DFT code: both charges' relaxations, the points of both curves, and the searches for lower electronic states (144 atoms): 351 s on one H100.", "HISS relaxation of the perfect supercell, and band edges in the primitive cell, in our DFT code (144 atoms): 46 s on one H200.", "r²SCAN in our DFT code: both charges' relaxations, the points of both curves, and the searches for lower electronic states (144 atoms): 1,279 s on 32 vCPUs (AMD EPYC 9755).", "r²SCAN relaxation of the perfect supercell, and band edges in the primitive cell, in our DFT code (144 atoms): 34 s on 32 vCPUs (AMD EPYC)."]}